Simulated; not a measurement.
{"film": "amorphous InGaZnO₄", "gas": "H₂O", "bond": "In–O", "reaction": "In–O + H₂O → In–OH + H–O", "method": "Plane-wave PAW DFT in VASP 6.6.1, at Γ, in fixed periodic cells with one molecule and no spin. The learned potential PET-MAD, with D3(BJ), proposed paths from each bond's roomiest sides, chose the bonds that DFT repeats, and chose the optimiser's steps. r²SCAN+rVV10 converged every minimum and saddle on its own forces at 400 eV, and relaxed down both sides of each saddle. Vibrations, and the energies that an outcome or a doubt quotes, are also at those settings. The other energies are single points at those structures, at 600 eV and with harder PAW datasets for most non-metals, in r²SCAN+rVV10, r²SCAN, rev-vdW-DF2 and PBE0-D3(BJ), of which the last three may prefer other structures. The top and the products were also tried as a triplet and with opposed spins, in r²SCAN+rVV10.", "cells": "The film is modelled by 6 periodic cells, with no surface, which were chosen from 8 for a low energy and a wide gap. First the learned potential PET-MAD-S 1.6 quenched them from the melt at a median of about 60 K/ps, with springs to keep hot anions from pairing. r²SCAN, in an earlier build of our DFT code, then aged each by keeping whichever of over 100 local disturbances lowered it, and r²SCAN+rVV10 relaxed it to zero stress. This record uses 3 of them, with their atoms relaxed again in VASP.", "atoms_in_a_cell": {"Ga": 15, "In": 15, "O": 60, "Zn": 15}, "check_against_measurements": "These reactions missed our check against the literature, which is thin, and covers only H₂O and H₂ at Si–O, Ge–O, Si–Si and Si–N. With zero-point energies, r²SCAN+rVV10's lowest energies of reaction were 0.5 to 1.6 eV under four measured enthalpies, in silica, a sodium silicate and amorphous silicon, with one sign right. That mean error of 1.1 eV, or 530% of their size, misses both our first mark of 35% and the looser 0.3 eV that replaced it. Looking afterwards, we found each measured value between our lowest and typical ones, so these quickly made cells' most strained bonds are probably weaker than those that such measurements see. Only two of three measured orders were right, as H₂ came out harder to free from silicon than from its nitride. Two barriers met their mark of 25% on average, which says little: H₂'s release from silicon was 36% too high, and SiO₂'s typical barrier for H₂O matched a value that a model only extrapolates from the growth of cracks.", "known_errors": "In 14 such reactions of small molecules, all four functionals put the top too low against CCSD(T), by 0.16 to 0.23 eV on average (12 to 18%). So their agreement doesn't bound the error, and a rate may be 10³ to 10⁴ times too high at 25 °C, though tunnelling would raise the true one. Their energies of reaction were 0.03 to 0.05 eV off (4 to 8%). At 26 bonds in films, none of them a sulphide or selenide, our second DFT code agreed in r²SCAN+rVV10 to about 0.01 eV (1 to 2%). So did a 2×2×2 mesh, but for In₂O₃ and silicon's Si–Si, where it was 0.05 to 0.08 eV higher (3 to 13%). The search can miss the molecule's lowest pose near a bond, which leaves a barrier too low. The rest is by the learned potential. In a cell twice as wide, tops moved by 0.05 eV on average (3%) and products by 0.08 eV (13%), mostly down. The choice of random bonds leaves a typical value unsure by about 0.2 eV (11% of a top, and 27% of an energy of reaction), and a lowest value depends on these cells' few most strained bonds. The search is less sure in a film with a metal. In three of six such cases, twice the effort found a top or products 0.3 to 0.4 eV lower (about half the lowest values' mean size). It moved medians by up to 0.4 eV (45% of their mean size) for H₂O, and by up to 1.9 eV (160%) for HBr in Al₂O₃, so a large molecule's typical values in a dense film mean little.", "definitions": "The molecule H–Y splits across one of the film's bonds M–X, to give M–Y and X–H. Here M is In, X is O, and Y is the molecule's O. At a metal, Y usually ends among several cations, of which M is only one and needn't be the nearest, so a film's different bonds can give much the same products. Energies over the free gas include the strain of making room in a cell of fixed volume, which a surface would spare, and which can outweigh the bonds' own energies in a dense film or for a large molecule. The molecule reacts alone, inside the film. A second molecule, a surface, a charge or a radical can lower the barrier greatly. Other reactions, as where H goes to an atom that isn't bonded to M, weren't searched, and may be easier or end lower. These products too may lie lower once they have moved further apart. The top is the path's highest saddle, and the barrier counts from the lowest minimum found before it, which is usually the intact molecule near the bond or bound to M. Its way through the film to that minimum isn't included, and may be the slower step. The potential also proposed other forms of the molecule and of the products near the path's two ends, and the ways between those and the path weren't followed. The energy of reaction is that of the products' lowest form found. Where the film relaxed lower once the gas was taken away, energies count from that. Rates are for one bond, by harmonic transition-state theory, with no tunnelling or back reaction. Only the molecule, M, X and X's own H vibrate, none more softly than 60 cm⁻¹. A prefactor goes with the barrier as given, and so holds the zero-point term. The rate at 1 bar is the rate once there times the chance that a molecule is there, in equilibrium with an ideal gas, and free energies have each gas at 1 bar. The film needn't last at these temperatures.", "search": "The cells have 242 such bonds. The potential searched 24 at random, and 24 more whose tops or products were their cell's lowest in a quicker look at the rest. At the random ones it found a saddle at 13, other bonds reacting too or instead at 4, the molecule falling apart once it was put there at 4, products that didn't last at 2 and the molecule splitting at another bond first at 1. Those counts aren't DFT's.", "summary_eV": {"the lowest top over the free gas": {"r²SCAN+rVV10": -0.21, "r²SCAN": 0.08, "rev-vdW-DF2": 0.09, "PBE0-D3(BJ)": -0.08, "note": "Of the 6 bonds studied, the molecule falls apart with no barrier once it's put there at 1. The lowest start with no barrier lies about 0.0 eV under the free gas, in r²SCAN+rVV10. M and X stay bonded."}, "the barrier at the bond with the lowest top": {"r²SCAN+rVV10": 0.11, "r²SCAN": 0.11, "rev-vdW-DF2": 0.09, "PBE0-D3(BJ)": 0.13, "note": "Of the 6 bonds studied, the molecule falls apart with no barrier once it's put there at 1. M and X stay bonded."}, "the lowest energy of reaction": {"r²SCAN+rVV10": -0.8, "r²SCAN": -0.51, "rev-vdW-DF2": -0.43, "PBE0-D3(BJ)": -0.65, "note": "M and X stay bonded."}, "a typical top over the free gas": {"r²SCAN+rVV10": 1.13, "r²SCAN": 1.42, "rev-vdW-DF2": 1.38, "PBE0-D3(BJ)": 1.31, "note": "It's over 3 bonds. M and X stay bonded at 3 of them. A doubt at one of them: The path's stretches weren't all joined by saddles' own descents, so it may have a further hump. The path's own end is only 0.16 eV under its top, so the way on to the products' lowest form may pass higher."}, "a typical barrier": {"note": "None is given at a metal, where it would mostly measure dragging a bound molecule from another cation to a crowded bond."}, "a typical energy of reaction": {"r²SCAN+rVV10": 0.7, "r²SCAN": 0.99, "rev-vdW-DF2": 0.97, "PBE0-D3(BJ)": 0.88, "note": "It's over 3 bonds. M and X stay bonded at 3 of them. "}}, "methods_agree_on": {"the sign of the lowest energy of reaction": true, "the sign of a typical energy of reaction": true, "the order of the bonds' tops": false, "the order of their energies of reaction": false}, "bonds": [{"cell": 1, "atoms_M_and_X": [19, 62], "chosen_for": "being typical", "outcome": "The path has one saddle. The barrier counts from another minimum of the molecule's, which lies 0.36 eV under the path's start. The molecule rests on another atom than M, and the barrier includes its move from there, where it may split more easily. The products' lowest form is 0.39 eV under the path's own end. M and X stay bonded in the products.", "over_the_free_gas_and_the_bare_film_eV": {"before the top": {"r²SCAN+rVV10": 0.17, "r²SCAN": 0.46, "rev-vdW-DF2": 0.43, "PBE0-D3(BJ)": 0.35}, "top": {"r²SCAN+rVV10": 1.16, "r²SCAN": 1.47, "rev-vdW-DF2": 1.28, "PBE0-D3(BJ)": 1.4}, "products": {"r²SCAN+rVV10": 0.59, "r²SCAN": 0.89, "rev-vdW-DF2": 0.76, "PBE0-D3(BJ)": 0.82}}, "barrier_eV": {"r²SCAN+rVV10": 0.99, "r²SCAN": 1.01, "rev-vdW-DF2": 0.85, "PBE0-D3(BJ)": 1.05}, "r²SCAN+rVV10": {"zero-point_energies_to_add_eV": {"before the top": 0.09, "top": 0.0, "products": 0.09}, "top's_imaginary_wavenumber_with_the_rest_of_the_film_held_per_cm": 771, "bare_film": {"M's_neighbours_Å": "O 2.11, O 2.13, O 2.18, O 2.18, O 2.27, O 2.29", "X's_neighbours_Å": "Ga 1.92, Ga 1.98, Zn 2.06, In 2.27", "angles_at_X_from_M_degrees": [95, 96, 96], "distances_Å": {"M–X": 2.27}, "Bader_charges": {"M": 1.95, "X": -1.31}, "gap_at_Γ_eV": {"r²SCAN+rVV10": 1.49, "PBE0-D3(BJ)": 3.42}}, "before the top": {"distances_Å": {"M–X": 2.25, "M–Y": 3.04, "Y–H": 1.02, "X–H": 2.9}, "Bader_charges": {"M": 1.94, "X": -1.3, "Y": -1.32, "H": 0.61}, "Y's_neighbours_Å": "H 1.02, H 1.03, Zn 2.08, In 2.58", "other_bonds_changed": {"made": {"Zn–O(Y)": 1}}, "gap_at_Γ_eV": {"r²SCAN+rVV10": 1.52, "PBE0-D3(BJ)": 3.44}}, "top": {"distances_Å": {"M–X": 2.18, "M–Y": 2.69, "Y–H": 1.24, "X–H": 1.22}, "Bader_charges": {"M": 1.96, "X": -1.29, "Y": -1.33, "H": 0.62}, "other_bonds_changed": {"made": {"Ga–O": 1, "In–O(Y)": 1}, "parted": {"Ga–O": 1, "O(X)–Zn": 1}}, "gap_at_Γ_eV": {"r²SCAN+rVV10": 1.37, "PBE0-D3(BJ)": 3.3}}, "products": {"distances_Å": {"M–X": 2.46, "M–Y": 2.49, "Y–H": 4.18, "X–H": 1.03}, "Bader_charges": {"M": 1.97, "X": -1.34, "Y": -1.27, "H": 0.62}, "Y's_neighbours_Å": "H 0.97, Zn 2.07, In 2.24, In 2.49", "other_bonds_changed": {"made": {"In–O(Y)": 1, "Zn–O(Y)": 1}, "parted": {"In–O": 1}}, "gap_at_Γ_eV": {"r²SCAN+rVV10": 1.47, "PBE0-D3(BJ)": 3.4}}, "atoms_about_M_at_the_top_Å": "In(M) 0.00 0.00 0.00; O -0.81 -1.87 -0.45; O -1.00 1.69 0.87; O(X) 1.16 1.27 -1.33; O -0.65 -0.88 1.93; H(H) 1.36 0.19 -1.84; O 2.26 -0.19 0.52; O -1.30 0.80 -1.76; O(Y) 1.66 -1.02 -1.85; Ga 3.01 1.16 -0.85; Zn 0.17 3.31 0.45; Ga -0.15 2.12 -2.58; H 1.63 -1.56 -2.66; In 3.37 -1.76 -0.70; O 0.60 0.75 -3.94; Zn -0.01 -1.06 -3.93; O 3.14 1.85 -2.76; O 0.88 3.68 -3.10; O 1.42 -2.44 -4.06; Ga 2.34 1.33 -4.39; O 4.16 -2.21 -2.97", "rates": {"25 °C": {"log10_prefactor_per_s": 14.3, "log10_rate_once_there_per_s": -2.5, "log10_rate_at_1_bar_per_s": -14.6, "its_range_over_the_methods": [-19.7, -14.6], "free_energy_of_reaction_eV": 1.14}, "400 °C": {"log10_prefactor_per_s": 13.8, "log10_rate_once_there_per_s": 6.3, "log10_rate_at_1_bar_per_s": -3.9, "its_range_over_the_methods": [-6.2, -3.9], "free_energy_of_reaction_eV": 1.77}, "900 °C": {"log10_prefactor_per_s": 13.6, "log10_rate_once_there_per_s": 9.4, "log10_rate_at_1_bar_per_s": -0.1, "its_range_over_the_methods": [-1.4, -0.1], "free_energy_of_reaction_eV": 2.57}}}, "doubts": ["Some of these results are doubtful; see the notes after them."], "notes_on_the_results": {"doubts": ["The path's stretches weren't all joined by saddles' own descents, so it may have a further hump.", "The path's own end is only 0.16 eV under its top, so the way on to the products' lowest form may pass higher."]}}, {"cell": 1, "atoms_M_and_X": [23, 52], "chosen_for": "being typical", "outcome": "The path has one saddle. The barrier counts from another minimum of the molecule's, which lies 0.15 eV under the path's start. The molecule rests on another atom than M, and the barrier includes its move from there, where it may split more easily. The products' lowest form is 0.36 eV under the path's own end. M and X stay bonded in the products.", "over_the_free_gas_and_the_bare_film_eV": {"before the top": {"r²SCAN+rVV10": 0.15, "r²SCAN": 0.43, "rev-vdW-DF2": 0.48, "PBE0-D3(BJ)": 0.27}, "top": {"r²SCAN+rVV10": 1.12, "r²SCAN": 1.38, "rev-vdW-DF2": 1.51, "PBE0-D3(BJ)": 1.19}, "products": {"r²SCAN+rVV10": 0.52, "r²SCAN": 0.8, "rev-vdW-DF2": 0.85, "PBE0-D3(BJ)": 0.61}}, "barrier_eV": {"r²SCAN+rVV10": 0.97, "r²SCAN": 0.96, "rev-vdW-DF2": 1.03, "PBE0-D3(BJ)": 0.91}, "r²SCAN+rVV10": {"zero-point_energies_to_add_eV": {"before the top": 0.1, "top": -0.01, "products": 0.15}, "top's_imaginary_wavenumber_with_the_rest_of_the_film_held_per_cm": 260, "bare_film": {"M's_neighbours_Å": "O 2.10, O 2.15, O 2.17, O 2.19, O 2.32, O 2.35", "X's_neighbours_Å": "In 2.16, In 2.17, In 2.19, In 2.56", "angles_at_X_from_M_degrees": [108, 112, 139], "distances_Å": {"M–X": 2.19}, "Bader_charges": {"M": 1.96, "X": -1.28}, "gap_at_Γ_eV": {"r²SCAN+rVV10": 1.49, "PBE0-D3(BJ)": 3.42}}, "before the top": {"distances_Å": {"M–X": 2.21, "M–Y": 2.89, "Y–H": 1.05, "X–H": 3.16}, "Bader_charges": {"M": 1.97, "X": -1.26, "Y": -1.35, "H": 0.65}, "Y's_neighbours_Å": "H 0.99, H 1.05, Zn 2.03", "other_bonds_changed": {"made": {"Zn–O(Y)": 1}}, "gap_at_Γ_eV": {"r²SCAN+rVV10": 1.51, "PBE0-D3(BJ)": 3.43}}, "top": {"distances_Å": {"M–X": 2.62, "M–Y": 2.22, "Y–H": 1.18, "X–H": 1.18}, "Bader_charges": {"M": 1.99, "X": -1.32, "Y": -1.33, "H": 0.62}, "gap_at_Γ_eV": {"r²SCAN+rVV10": 1.52, "PBE0-D3(BJ)": 3.46}}, "products": {"distances_Å": {"M–X": 2.38, "M–Y": 2.19, "Y–H": 2.5, "X–H": 1.0}, "Bader_charges": {"M": 1.96, "X": -1.3, "Y": -1.25, "H": 0.61}, "Y's_neighbours_Å": "H 0.98, In 2.19, In 2.26, In 2.28", "other_bonds_changed": {"made": {"Ga–O(X)": 1, "Ga–O": 1, "In–O(Y)": 2}, "parted": {"Ga–O": 1, "In(M)–O": 1, "In–O(X)": 2}}, "gap_at_Γ_eV": {"r²SCAN+rVV10": 1.53, "PBE0-D3(BJ)": 3.49}}, "atoms_about_M_at_the_top_Å": "In(M) 0.00 0.00 0.00; O 1.20 1.01 -1.39; O -1.41 -0.14 -1.61; O -1.16 1.79 0.44; O(Y) -1.21 -0.14 1.85; H(H) -1.43 -1.15 1.28; O 1.60 -1.55 -0.35; H -1.59 0.72 1.46; O 1.62 0.52 1.53; O(X) -1.26 -2.17 0.73; Zn 0.88 0.41 3.30; In -3.29 -2.13 0.02; In -0.78 -2.15 3.22; O -4.09 -0.64 1.13; O -0.68 -0.29 4.29; In -0.95 -4.35 0.69; O -2.93 -2.10 3.38; Zn -3.85 -0.37 3.08; O -1.21 -4.25 2.76; O -3.13 -4.22 0.58", "rates": {"25 °C": {"log10_prefactor_per_s": 14.6, "log10_rate_once_there_per_s": -1.8, "log10_rate_at_1_bar_per_s": -13.7, "its_range_over_the_methods": [-20.4, -13.7], "free_energy_of_reaction_eV": 1.13}, "400 °C": {"log10_prefactor_per_s": 13.8, "log10_rate_once_there_per_s": 6.5, "log10_rate_at_1_bar_per_s": -3.7, "its_range_over_the_methods": [-6.7, -3.7], "free_energy_of_reaction_eV": 1.8}, "900 °C": {"log10_prefactor_per_s": 13.6, "log10_rate_once_there_per_s": 9.4, "log10_rate_at_1_bar_per_s": -0.2, "its_range_over_the_methods": [-1.9, -0.2], "free_energy_of_reaction_eV": 2.66}}}}, {"cell": 1, "atoms_M_and_X": [28, 31], "chosen_for": "being typical", "outcome": "The path has one saddle. The molecule rests on another atom than M, and the barrier includes its move from there, where it may split more easily. With the rest of the film held, the reacting atoms have no unstable vibration at the top, so their softest stands in for it, and any rate is rougher. M and X stay bonded in the products.", "over_the_free_gas_and_the_bare_film_eV": {"before the top": {"r²SCAN+rVV10": -0.39, "r²SCAN": -0.1, "rev-vdW-DF2": -0.11, "PBE0-D3(BJ)": -0.24}, "top": {"r²SCAN+rVV10": 1.1, "r²SCAN": 1.4, "rev-vdW-DF2": 1.34, "PBE0-D3(BJ)": 1.35}, "products": {"r²SCAN+rVV10": 0.99, "r²SCAN": 1.29, "rev-vdW-DF2": 1.3, "PBE0-D3(BJ)": 1.21}}, "barrier_eV": {"r²SCAN+rVV10": 1.49, "r²SCAN": 1.5, "rev-vdW-DF2": 1.45, "PBE0-D3(BJ)": 1.59}, "r²SCAN+rVV10": {"zero-point_energies_to_add_eV": {"before the top": 0.12, "top": 0.1, "products": 0.13}, "bare_film": {"M's_neighbours_Å": "O 2.09, O 2.10, O 2.11, O 2.13, O 2.20", "X's_neighbours_Å": "Ga 1.82, Zn 1.99, In 2.09", "angles_at_X_from_M_degrees": [102, 137], "distances_Å": {"M–X": 2.09}, "Bader_charges": {"M": 1.93, "X": -1.29}, "gap_at_Γ_eV": {"r²SCAN+rVV10": 1.49, "PBE0-D3(BJ)": 3.42}}, "before the top": {"distances_Å": {"M–X": 2.15, "M–Y": 4.0, "Y–H": 1.03, "X–H": 1.51}, "Bader_charges": {"M": 1.92, "X": -1.3, "Y": -1.32, "H": 0.64}, "Y's_neighbours_Å": "H 1.01, H 1.03, In 2.14", "other_bonds_changed": {"made": {"In–O(Y)": 1}}, "gap_at_Γ_eV": {"r²SCAN+rVV10": 1.5, "PBE0-D3(BJ)": 3.44}}, "top": {"distances_Å": {"M–X": 2.28, "M–Y": 2.73, "Y–H": 1.51, "X–H": 1.01}, "Bader_charges": {"M": 1.94, "X": -1.33, "Y": -1.3, "H": 0.63}, "other_bonds_changed": {"made": {"Ga–O": 2, "Ga–O(Y)": 1}, "parted": {"O(X)–Zn": 1}}, "gap_at_Γ_eV": {"r²SCAN+rVV10": 1.43, "PBE0-D3(BJ)": 3.34}}, "products": {"distances_Å": {"M–X": 2.54, "M–Y": 2.25, "Y–H": 1.53, "X–H": 0.99}, "Bader_charges": {"M": 1.95, "X": -1.32, "Y": -1.3, "H": 0.63}, "Y's_neighbours_Å": "H 0.98, Ga 2.02, In 2.25", "other_bonds_changed": {"made": {"Ga–O": 2, "Ga–O(Y)": 1, "O(X)–Zn": 1}, "parted": {"O(X)–Zn": 1}}, "gap_at_Γ_eV": {"r²SCAN+rVV10": 1.48, "PBE0-D3(BJ)": 3.4}}, "atoms_about_M_at_the_top_Å": "In(M) 0.00 0.00 0.00; O 0.40 -1.93 -0.76; O -1.95 -0.03 -0.82; O 0.29 1.66 -1.31; O -0.66 0.37 2.03; O(X) 2.25 0.35 -0.07; H(H) 2.29 -0.47 0.52; H 1.63 -0.63 2.01; O(Y) 1.74 -1.47 1.50; O -1.58 -2.06 1.14; Zn 1.67 2.52 -0.21; Ga 0.20 -2.80 1.39; Zn 2.23 -2.50 -0.80; Ga 0.20 -0.41 3.66; O 1.78 0.56 3.29; O 0.09 -2.33 3.26; Ga 3.98 1.09 0.39; O 1.72 -3.88 0.71; O 3.21 2.51 1.43; O 3.48 2.59 -1.41; O 4.52 -0.08 1.93; O 4.13 -2.69 -0.21; O 4.89 0.02 -0.87; In 3.42 -0.67 3.76", "rates": {"25 °C": {"log10_prefactor_per_s": 13.0, "log10_rate_once_there_per_s": -12.2, "log10_rate_at_1_bar_per_s": -15.3, "its_range_over_the_methods": [-20.5, -15.3], "free_energy_of_reaction_eV": 1.59}, "400 °C": {"log10_prefactor_per_s": 13.1, "log10_rate_once_there_per_s": 2.0, "log10_rate_at_1_bar_per_s": -4.5, "its_range_over_the_methods": [-6.8, -4.5], "free_energy_of_reaction_eV": 2.24}, "900 °C": {"log10_prefactor_per_s": 13.2, "log10_rate_once_there_per_s": 6.8, "log10_rate_at_1_bar_per_s": -0.7, "its_range_over_the_methods": [-2.0, -0.7], "free_energy_of_reaction_eV": 3.07}}}}, {"cell": 2, "atoms_M_and_X": [20, 90], "chosen_for": "a low top", "outcome": "The path has one saddle. The molecule rests on another atom than M, and the barrier includes its move from there, where it may split more easily. M and X stay bonded in the products.", "over_the_free_gas_and_the_bare_film_eV": {"before the top": {"r²SCAN+rVV10": -0.32, "r²SCAN": -0.03, "rev-vdW-DF2": 0.0, "PBE0-D3(BJ)": -0.21}, "top": {"r²SCAN+rVV10": -0.21, "r²SCAN": 0.08, "rev-vdW-DF2": 0.09, "PBE0-D3(BJ)": -0.08}, "products": {"r²SCAN+rVV10": -0.55, "r²SCAN": -0.25, "rev-vdW-DF2": -0.2, "PBE0-D3(BJ)": -0.39}}, "barrier_eV": {"r²SCAN+rVV10": 0.11, "r²SCAN": 0.11, "rev-vdW-DF2": 0.09, "PBE0-D3(BJ)": 0.13}, "r²SCAN+rVV10": {"zero-point_energies_to_add_eV": {"before the top": 0.09, "top": 0.01, "products": 0.12}, "top's_imaginary_wavenumber_with_the_rest_of_the_film_held_per_cm": 295, "bare_film": {"M's_neighbours_Å": "O 2.12, O 2.15, O 2.18, O 2.22, O 2.25, O 2.56", "X's_neighbours_Å": "Zn 1.91, In 2.12, In 2.16", "angles_at_X_from_M_degrees": [116, 138], "distances_Å": {"M–X": 2.12}, "Bader_charges": {"M": 1.94, "X": -1.27}, "gap_at_Γ_eV": {"r²SCAN+rVV10": 1.32, "PBE0-D3(BJ)": 3.24}}, "before the top": {"distances_Å": {"M–X": 2.17, "M–Y": 3.06, "Y–H": 0.99, "X–H": 1.99}, "Bader_charges": {"M": 1.94, "X": -1.27, "Y": -1.33, "H": 0.65}, "Y's_neighbours_Å": "H 0.99, H 1.04, Zn 2.09, Zn 2.28", "other_bonds_changed": {"made": {"In–O": 2, "Zn–O(Y)": 1}, "parted": {"In–O": 2}}, "gap_at_Γ_eV": {"r²SCAN+rVV10": 1.52, "PBE0-D3(BJ)": 3.44}}, "top": {"distances_Å": {"M–X": 2.27, "M–Y": 2.75, "Y–H": 1.16, "X–H": 1.28}, "Bader_charges": {"M": 1.96, "X": -1.28, "Y": -1.32, "H": 0.63}, "other_bonds_changed": {"made": {"In–O": 1, "Zn–O(Y)": 1}, "parted": {"In–O": 2}}, "gap_at_Γ_eV": {"r²SCAN+rVV10": 1.43, "PBE0-D3(BJ)": 3.36}}, "products": {"distances_Å": {"M–X": 2.61, "M–Y": 2.26, "Y–H": 1.71, "X–H": 0.99}, "Bader_charges": {"M": 1.97, "X": -1.3, "Y": -1.28, "H": 0.63}, "Y's_neighbours_Å": "H 0.98, Zn 2.12, In 2.26", "other_bonds_changed": {"made": {"In–O": 1, "Zn–O(Y)": 1}, "parted": {"In–O": 2}}, "gap_at_Γ_eV": {"r²SCAN+rVV10": 1.33, "PBE0-D3(BJ)": 3.27}}, "atoms_about_M_at_the_top_Å": "In(M) 0.00 0.00 0.00; O -1.59 -0.03 -1.43; O 1.94 -0.85 0.66; O 0.87 1.69 -1.15; O -1.08 -1.78 0.79; O(X) -0.91 1.60 1.32; O 0.93 -1.13 -1.77; H(H) 0.33 1.69 1.62; O(Y) 1.45 1.45 1.83; Zn 1.44 -1.40 2.41; O -0.16 -0.77 3.19; H 1.57 1.30 2.79; Zn 3.25 0.75 1.01; Zn -1.31 1.25 3.21; In -2.22 3.43 1.08; O 1.82 4.02 0.54; Zn 2.24 3.62 2.42; O 0.85 3.32 3.64; O 3.82 2.51 2.22; O -2.15 3.29 3.31; O 2.60 1.32 4.49", "rates": {"25 °C": {"log10_prefactor_per_s": 14.1, "log10_rate_once_there_per_s": 12.2, "log10_rate_at_1_bar_per_s": 8.4, "its_range_over_the_methods": [3.3, 8.4], "free_energy_of_reaction_eV": 0.03}, "400 °C": {"log10_prefactor_per_s": 13.4, "log10_rate_once_there_per_s": 12.6, "log10_rate_at_1_bar_per_s": 6.1, "its_range_over_the_methods": [3.8, 6.1], "free_energy_of_reaction_eV": 0.67}, "900 °C": {"log10_prefactor_per_s": 13.2, "log10_rate_once_there_per_s": 12.8, "log10_rate_at_1_bar_per_s": 5.5, "its_range_over_the_methods": [4.2, 5.5], "free_energy_of_reaction_eV": 1.48}}}}, {"cell": 3, "atoms_M_and_X": [24, 56], "chosen_for": "low products", "outcome": "Once put beside the bond, the molecule falls apart with no barrier. It was let go from a structure that the potential had relaxed with the molecule held together, which is no minimum, and which r²SCAN+rVV10 at 400 eV puts about 0.0 eV under the free gas. The products' lowest form is 0.51 eV under the path's own end. M and X stay bonded in the products.", "over_the_free_gas_and_the_bare_film_eV": {"products": {"r²SCAN+rVV10": -0.8, "r²SCAN": -0.51, "rev-vdW-DF2": -0.43, "PBE0-D3(BJ)": -0.65}}, "r²SCAN+rVV10": {"zero-point_energies_to_add_eV": {"products": 0.14}, "bare_film": {"M's_neighbours_Å": "O 2.07, O 2.10, O 2.10, O 2.14, O 2.15", "X's_neighbours_Å": "In 2.03, Zn 2.05, In 2.10, Zn 2.19", "angles_at_X_from_M_degrees": [101, 119, 128], "distances_Å": {"M–X": 2.1}, "Bader_charges": {"M": 1.92, "X": -1.25}, "gap_at_Γ_eV": {"r²SCAN+rVV10": 1.43, "PBE0-D3(BJ)": 3.34}}, "products": {"distances_Å": {"M–X": 2.2, "M–Y": 2.22, "Y–H": 3.79, "X–H": 0.99}, "Bader_charges": {"M": 1.96, "X": -1.28, "Y": -1.34, "H": 0.63}, "Y's_neighbours_Å": "H 0.98, Ga 2.08, Zn 2.13, In 2.22", "other_bonds_changed": {"made": {"Ga–O(Y)": 1, "Zn–O(Y)": 1}}, "gap_at_Γ_eV": {"r²SCAN+rVV10": 1.46, "PBE0-D3(BJ)": 3.36}}, "atoms_about_M_in_the_products_Å": "In(M) 0.00 0.00 0.00; O -0.14 1.15 -1.74; O 1.53 0.89 1.17; O -0.59 -1.37 1.58; O 0.99 -1.68 -0.97; O(X) -1.83 -1.06 -0.63; O(Y) -1.49 1.58 0.45; H -1.17 1.93 1.32; H(H) -1.53 -1.96 -0.91; Ga -1.16 2.63 -1.31; In 0.43 -3.12 0.57; Zn -2.57 -1.70 1.17; O -0.65 1.85 2.92; Zn -1.90 0.41 3.09; In -2.76 -0.46 -2.41; Zn 0.42 -2.32 -2.86; O -3.40 -0.02 1.71; Zn -3.58 1.30 0.15; O -1.25 -1.47 -3.50; O -1.30 -3.76 -0.46; O -2.97 2.27 -1.65; O -1.01 4.23 -0.30; O -4.51 0.04 -1.11; O -3.46 -2.57 -2.14; Zn -2.67 4.18 0.64; Ga -3.13 -3.98 -0.89", "rates": {"25 °C": {"free_energy_of_reaction_eV": -0.2}, "400 °C": {"free_energy_of_reaction_eV": 0.47}, "900 °C": {"free_energy_of_reaction_eV": 1.32}}}}, {"cell": 3, "atoms_M_and_X": [25, 88], "chosen_for": "a low top", "outcome": "The path has one saddle. The barrier counts from another minimum of the molecule's, which lies 0.88 eV under the path's start. That minimum was found close by in another search, which may not be among these runs. The molecule rests on another atom than M, and the barrier includes its move from there, where it may split more easily. M and X stay bonded in the products.", "over_the_free_gas_and_the_bare_film_eV": {"before the top": {"r²SCAN+rVV10": -1.22, "r²SCAN": -0.93, "rev-vdW-DF2": -1.0, "PBE0-D3(BJ)": -1.08}, "top": {"r²SCAN+rVV10": -0.02, "r²SCAN": 0.26, "rev-vdW-DF2": 0.33, "PBE0-D3(BJ)": 0.08}, "products": {"r²SCAN+rVV10": -0.14, "r²SCAN": 0.13, "rev-vdW-DF2": 0.23, "PBE0-D3(BJ)": -0.02}}, "barrier_eV": {"r²SCAN+rVV10": 1.2, "r²SCAN": 1.19, "rev-vdW-DF2": 1.32, "PBE0-D3(BJ)": 1.16}, "r²SCAN+rVV10": {"zero-point_energies_to_add_eV": {"before the top": 0.1, "top": 0.01, "products": 0.13}, "top's_imaginary_wavenumber_with_the_rest_of_the_film_held_per_cm": 345, "bare_film": {"M's_neighbours_Å": "O 2.07, O 2.12, O 2.13, O 2.22, O 2.27", "X's_neighbours_Å": "Ga 1.87, In 2.13, In 2.17", "angles_at_X_from_M_degrees": [94, 120], "distances_Å": {"M–X": 2.13}, "Bader_charges": {"M": 1.9, "X": -1.28}, "gap_at_Γ_eV": {"r²SCAN+rVV10": 1.43, "PBE0-D3(BJ)": 3.34}}, "before the top": {"distances_Å": {"M–X": 2.15, "M–Y": 4.14, "Y–H": 0.99, "X–H": 3.54}, "Bader_charges": {"M": 1.9, "X": -1.28, "Y": -1.33, "H": 0.64}, "Y's_neighbours_Å": "H 0.99, H 1.04, Zn 2.01", "other_bonds_changed": {"made": {"Zn–O(Y)": 1}, "parted": {"Ga–O": 1}}, "gap_at_Γ_eV": {"r²SCAN+rVV10": 1.52, "PBE0-D3(BJ)": 3.43}}, "top": {"distances_Å": {"M–X": 2.4, "M–Y": 2.22, "Y–H": 1.26, "X–H": 1.13}, "Bader_charges": {"M": 1.93, "X": -1.32, "Y": -1.32, "H": 0.63}, "gap_at_Γ_eV": {"r²SCAN+rVV10": 1.46, "PBE0-D3(BJ)": 3.37}}, "products": {"distances_Å": {"M–X": 2.47, "M–Y": 2.14, "Y–H": 1.8, "X–H": 0.98}, "Bader_charges": {"M": 1.93, "X": -1.29, "Y": -1.34, "H": 0.62}, "Y's_neighbours_Å": "H 0.99, Ga 2.13, In 2.14", "other_bonds_changed": {"made": {"Ga–O(Y)": 1}}, "gap_at_Γ_eV": {"r²SCAN+rVV10": 1.48, "PBE0-D3(BJ)": 3.39}}, "atoms_about_M_at_the_top_Å": "In(M) 0.00 0.00 0.00; O -0.38 -1.63 1.22; O -1.43 -0.04 -1.59; O -0.18 1.22 1.84; O(Y) 2.17 -0.22 0.45; O 0.39 1.91 -1.11; H(H) 2.06 -0.73 -0.71; O(X) 1.57 -0.57 -1.72; H 2.35 -0.54 1.35; O -2.61 0.11 1.39; Ga 1.97 1.28 -1.82; O 1.39 -3.12 0.06; O 1.62 -1.23 2.95; O 2.69 1.85 2.16; In 1.26 -1.99 -3.27; O 3.65 1.64 -1.13; Ga 3.63 2.36 0.64; Zn 3.14 -3.01 -0.70; Zn 4.83 0.11 -0.64; O 4.59 -1.75 -1.19; O 2.88 -1.01 -4.18", "rates": {"25 °C": {"log10_prefactor_per_s": 14.3, "log10_rate_once_there_per_s": -6.0, "log10_rate_at_1_bar_per_s": -6.0, "its_range_over_the_methods": [-8.1, -5.3], "free_energy_of_reaction_eV": 0.45}, "400 °C": {"log10_prefactor_per_s": 13.7, "log10_rate_once_there_per_s": 4.7, "log10_rate_at_1_bar_per_s": 4.5, "its_range_over_the_methods": [2.3, 4.5], "free_energy_of_reaction_eV": 1.09}, "900 °C": {"log10_prefactor_per_s": 13.6, "log10_rate_once_there_per_s": 8.4, "log10_rate_at_1_bar_per_s": 4.9, "its_range_over_the_methods": [3.4, 4.9], "free_energy_of_reaction_eV": 1.92}}}}], "run_times": ["r²SCAN+rVV10 relaxation of the film alone, in VASP, 3 runs (105 atoms): 842 to 3,823 s each on 16 vCPUs (AMD EPYC).", "a search for the reaction's paths with the learned potential PET-MAD and D3(BJ), 3 runs (108 atoms): 4,310 to 6,630 s each on 8 vCPUs (AMD EPYC).", "r²SCAN+rVV10 search for the saddle and its two sides, in VASP, with the learned potential PET-MAD choosing the steps, 6 runs (108 atoms): 1,846 to 12,600 s each on 16 vCPUs (AMD EPYC, Intel Xeon).", "r²SCAN+rVV10 relaxation of the products, in VASP, with the learned potential PET-MAD choosing the steps, 6 runs (108 atoms): 539 to 2,042 s each on 16 vCPUs (AMD EPYC, Intel Xeon).", "single points in r²SCAN+rVV10, then rev-vdW-DF2, then r²SCAN, then PBE0-D3(BJ), in VASP, 20 runs (3 to 108 atoms): 158 to 13,498 s each on 16 vCPUs (AMD EPYC, Intel Xeon).", "r²SCAN+rVV10 vibrations of the reacting atoms, by finite differences, in VASP, 22 runs (105 to 108 atoms): 1,825 to 14,089 s each on 16 vCPUs (AMD EPYC, Intel Xeon).", "r²SCAN+rVV10 single points with no spin, opposed spins and as a triplet, in VASP, 11 runs (108 atoms): 2,090 to 4,685 s each on 16 vCPUs (AMD EPYC, Intel Xeon).", "r²SCAN+rVV10 relaxation of the film once the gas is taken out, in VASP, with the learned potential PET-MAD choosing the steps, 6 runs (105 atoms): 906 to 4,028 s each on 16 vCPUs (AMD EPYC, Intel Xeon).", "r²SCAN+rVV10 relaxation and vibrations of the free gas, in VASP (3 atoms): 507 s on 16 vCPUs (Intel Xeon)."]}